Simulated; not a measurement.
{"formula": "KCuZrF7", "space_group": "Cmcm", "property": "effective masses", "method": {"name": "r²SCAN without spin–orbit coupling or phonons, as the bare bands' conductivity masses, averaged over each edge's carriers at 300 K", "program": "The DFT code and BoltzTraP2 26.3.1"}, "notes": ["A carrier's mass is the harmonic mean over directions.", "The distance to the next band is the least at one k-point, among the states within 0.1 eV of the edge.", "The moments are held in their order, which a real crystal may have lost at 300 K. Another order, even of nearly the same energy, can halve or double a heavy mass.", "Values are capped at 50 mₑ. A heavier mass is only rough, and the interpolation's noise can make it far too light.", "Coordinates of k are in the reciprocal axes of the conventional cell.", "The remaining notes are on the crystal's structure and ground state.", "r²SCAN can choose the wrong magnetic order, or give one to a crystal that really has none."], "caution": "Some of these results are doubtful; see the notes after them.", "values": {"electron_mass_mₑ": 10, "electron_masses_by_direction_mₑ": {"along c": 3.5, "along b": "over 50", "along a": "over 50"}, "electron_density_of_states_mass_mₑ": 13, "effective_density_of_conduction_states_at_300_K_per_cm3": 1.2e+21, "conduction_bottom_at": "Γ", "distance_to_the_next_conduction_band_of_its_spin_eV": 0.0, "hole_mass_mₑ": "over 50", "hole_masses_by_direction_mₑ": {"along c": 23, "along a": "over 50", "along b": "over 50"}, "hole_density_of_states_mass_mₑ": 21, "effective_density_of_valence_states_at_300_K_per_cm3": 2.5e+21, "valence_top_at": "near k = (0.6, 0.07, 0)", "distance_to_the_next_valence_band_of_its_spin_eV": 0.0}, "structure": {"cell": {"a": 8.335, "b": 12.734, "c": 10.064}, "sites": [["K", "8g", 0.2389, 0.1002, 0.25], ["Cu", "8f", 0, 0.1345, 0.5711], ["Zr", "8f", 0, 0.3656, 0.0686], ["F", "4a", 0, 0, 0], ["F", "4c", 0, 0.9204, 0.25], ["F", "8f", 0, 0.2041, 0.1098], ["F", "8f", 0, 0.2774, 0.6157], ["F", "8f", 0, 0.4747, 0.614], ["F", "8g", 0.1405, 0.3632, 0.25], ["F", "16h", 0.231, 0.3734, 0.0129]], "relaxed_in": "r²SCAN", "starting_structure": "a measured one from the Crystallography Open Database"}, "ground_state": {"method": "r²SCAN", "program": "dft", "energy_above_hull_meV_per_atom": 5, "magnetic_order": "antiferromagnetic"}, "notes_on_the_results": {"notes": ["The conduction band comes within 0.02 eV of its bottom at a point near k = (0.6, 0.07, 0) too.", "Electrons, whose edge lies at Γ: 3.51 mₑ along c, 340 along b and 1000 along a, with a harmonic mean of 10.4. Their band comes within 0.02 eV of that edge at a point near k = (0.6, 0.07, 0), where the gap counts as direct. Their density-of-states mass, with all bands and valleys, is 13.0 mₑ. At the edge's own wavevector, the next band of its spin lies 0.22 eV higher. Among the states within 0.1 eV of the edge, that vertical distance falls to zero.", "Holes, whose edge lies at a point near k = (0.6, 0.07, 0): 22.6 mₑ along c, 150 along a and 320 along b, with a harmonic mean of 55. Their density-of-states mass, with all bands and valleys, is 21.3 mₑ. At the edge's own wavevector, the next band of its spin lies 0.05 eV lower. Among the states within 0.1 eV of the edge, that vertical distance falls to zero.", "The gap of these bands, 1.60 eV, is well under HSE06's, 5.03, but HSE06 can overstate the gaps of such compounds, so either may be the nearer.", "A check of the slopes at some points suggests that the interpolation makes the holes about 8% too light.", "The remaining notes are on the crystal's structure and ground state.", "Without a U, the gap in r²SCAN of a compound with moments on an open d shell can be several times too narrow."], "on_the_method": {"known_error": "We have no test on magnets or on bands as narrow as its electrons' and holes', whose masses depend strongly on the functional, and whose real carriers often hop as small polarons."}}, "run_times": {"this_property": ["r²SCAN single point with band energies, 6 runs (40 atoms, 96 k-points, spin-polarised): from 44 s (bands at 27 k-points) to 7.0 min (bands at 320 k-points) on 16 vCPUs (AMD EPYC), summing to 23 min.", "BoltzTraP2, band interpolation and Boltzmann transport (40 atoms, 8 bands, 343 irreducible k-points): 3 s on 4 vCPUs (AMD EPYC).", "Together these used 6.1 vCPU-hours."]}}